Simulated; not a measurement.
{"formula": "SrPtIn4", "space_group": "Cmcm", "property": "relaxed structure and formation energy", "method": {"name": "r²SCAN", "program": "dft", "known_error": "On alloys and other crystals with few anions or none in our tests, it missed measured formation enthalpies by 0.05 eV per atom and volumes by 1.5% on average. Its competing phases and elements may have used one too. Put on one zero, their energies agreed within 0.13 meV per atom in nine of ten, but about one magnetic run in fifty ended in another state."}, "notes": ["A learned potential took the relaxation's first steps, and DFT finished it. No distortion of lower symmetry was looked for, except any that an order of spins or orbitals brings, so the crystal may be unstable against one.", "The values with spin–orbit coupling rest on a further run, with no atom moved. All the others leave it out.", "The hull is built from a list of measured and predicted phases of these elements, in the same method. Most of those were relaxed by a learned potential and then loosely by DFT, which in a few left the potential's cell as it was.", "In our tests the cohesive energies of 22 transition metals missed by 0.4 eV per atom on average, and a compound carries its elements' errors in proportion.", "The states at the Fermi level are averaged over about 0.1 eV.", "A label such as In1 counts that element's sites, in the structure's order.", "Our list of phases has no other structure of this formula, so none was compared."], "values": {"formation_energy_eV_per_atom": -0.616, "energy_above_hull_meV_per_atom": 0, "cohesive_energy_eV_per_atom": 3.46, "band_gap_eV": 0.0, "states_at_fermi_level_per_eV_per_atom": 0.32, "unenhanced_sommerfeld_coefficient_mJ_per_K2_per_mol_of_atoms": 0.76, "density_g_per_cm3": 8.34, "volume_Å3_per_atom": 24.62, "magnetic_order": "none", "formation_energy_with_spin_orbit_eV_per_atom": -0.609, "band_gap_with_spin_orbit_eV": 0.0, "states_at_fermi_level_with_spin_orbit_per_eV_per_atom": 0.32, "dimensions_of_bonding": 3, "is_polar": false, "nearest_neighbours_Å": {"Pt–In": 2.69, "In–In": 3.01, "Sr–In": 3.32}, "neighbours": {"Sr": "13 In at 3.32 to 3.89 Å and 2 Pt at 3.44 Å", "Pt": "7 In (1 at 2.69, 2 at 2.74 and 4 at 2.82 Å) and 2 Sr at 3.44 Å", "In1": "6 In (4 at 3.18 and 2 at 3.19 Å) and 4 Sr at 3.66 Å", "In2": "1 Pt at 2.69 Å, 8 In (4 at 3.18 and 4 at 3.39 Å) and 3 Sr (1 at 3.32 and 2 at 3.89 Å)", "In3": "3 Pt (1 at 2.74 and 2 at 2.82 Å), 6 In at 3.01 to 3.39 Å and 3 Sr (2 at 3.37 and 1 at 3.59 Å)"}, "lowest_mixture_of_other_formulas": [{"formula": "PtIn2", "space_group": "Fm-3m", "share_of_atoms": 0.5, "formation_energy_eV_per_atom": -0.608, "structure_is_from": "the Materials Project"}, {"formula": "SrIn2", "space_group": "P6_3/mmc", "share_of_atoms": 0.5, "formation_energy_eV_per_atom": -0.621, "structure_is_from": "the Materials Project"}], "energy_above_that_mixture_meV_per_atom": -1}, "structure": {"cell": {"a": 4.573, "b": 17.15, "c": 7.533}, "sites": [["Sr", "4c", 0, 0.3747, 0.25], ["Pt", "4c", 0, 0.7247, 0.25], ["In", "4a", 0, 0, 0], ["In", "4c", 0, 0.5681, 0.25], ["In", "8f", 0, 0.1848, 0.05]], "relaxed_in": "r²SCAN", "before_relaxation": {"source": "a calculated one from the Materials Project", "space_group": "Cmcm", "cell": {"a": 4.584, "b": 17.159, "c": 7.535}, "sites": [["Sr", "4c", 0, 0.3742, 0.25], ["Pt", "4c", 0, 0.7244, 0.25], ["In", "4a", 0, 0, 0], ["In", "4c", 0, 0.5679, 0.25], ["In", "8f", 0, 0.1845, 0.0496]]}}, "notes_on_the_results": {"notes": ["The formation energy is relative to fcc Sr (ferromagnetic in r²SCAN, unlike the real metal; the moments lower it by about 8 meV per atom), fcc Pt and tetragonal In.", "The relaxed crystal is itself among the listed phases, one from the Materials Project, and the Materials Project or the COD lists a sample in its space group.", "No moments survive from a start with parallel spins."]}, "run_times": {"relaxation_and_ground_state": ["r²SCAN single point, 2 runs (12 atoms): 16 s (45 k-points, spin-polarised) and 17 s (144 k-points, light settings) on 4 vCPUs (AMD EPYC).", "r²SCAN single point, 2 runs (12 atoms): 11 s (144 k-points, spin-polarised, light settings) and 14 s (360 k-points) on 16 vCPUs.", "r²SCAN relaxation, 2 runs (12 atoms): 16 s (160 k-points, 6 steps) and 32 s (360 k-points, 5 steps) on 16 vCPUs (Intel Xeon).", "r²SCAN single point with band energies (12 atoms, 162 k-points, bands at 152 k-points): 24 s on 16 vCPUs (Intel Xeon).", "r²SCAN single point with density of states (12 atoms, 80 k-points, 640-point k-mesh for the density of states): 16 s on 16 vCPUs (Intel Xeon).", "r²SCAN+SOC single point with density of states (12 atoms, 80 k-points, 640-point k-mesh for the density of states): 41 s on 16 vCPUs (AMD EPYC).", "Together these used 43 vCPU-minutes."]}}